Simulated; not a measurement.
{"formula": "LiFePO4", "space_group": "Pnma", "property": "the paramagnet's gap, local moments and mass enhancement, from its d electrons' repulsion", "method": {"name": "DFT+DMFT, starting from the crystal as relaxed in r²SCAN+U (U = 2.5 eV on Fe)", "program": "w2dynamics 1.1.5; Quantum ESPRESSO 7.5; TRIQS 4.0.2", "settings": {"double_counting": "following", "bands": "pbesol", "kelvin": 600, "anion_u": true}, "run_in": "PBEsol+DMFT at 600 K", "by_quantity": ["band gap: PBEsol+DMFT at 600 K, paramagnetic"], "in_general": "Dynamical mean-field theory solves open d shells' density–density repulsion by quantum Monte Carlo, without magnetic order, spin–orbit coupling or correlations between atoms. It starts from DFT, with a fixed U lowering anions' p levels. U is from linear response (±0.5 eV), and J 70% of the atom's. Gaps are mostly within 1 eV of measurement (Fe₂O₃'s is nearly doubled), γ within about threefold. Some Mott insulators stay metallic. This calculation starts from PBEsol's bands. In our tests its gaps on r²SCAN's and PBEsol's bands differed by up to about 0.8 eV, either way. On r²SCAN's its γ was lower in 9 of 10 metals, typically by 15%, and so further below measurement in 8. On r²SCAN's bands over a third of the high-spin oxides of Mn, Fe and Co didn't settle, and so got no values. On PBEsol's, the fluoride MnF₂'s gap is 2 to 4 eV too narrow. Quantum ESPRESSO gives the bands and U. TRIQS gives the orbitals and lattice sums, and w2dynamics the Monte Carlo, which TRIQS repeats. Our own scripts run the loop, fit the self-energy, and derive gaps, masses and γ.", "caveats": ["A broad band may give none, though it holds many states. The gap is found from a self-energy that is continued from imaginary frequencies, so gaps that differ by under about 0.4 eV may differ only by noise.", "Hund's coupling, the double counting and the use of a U on anions were chosen here to suit measured gaps, masses and heat capacities, perhaps including this crystal's."]}, "structure": {"cell": {"a": 10.317, "b": 6.009, "c": 4.688}, "sites": [["Li", "4a", 0, 0, 0], ["Fe", "4c", 0.2186, 0.25, 0.4716], ["P", "4c", 0.4063, 0.25, 0.9169], ["O", "4c", 0.044, 0.25, 0.7102], ["O", "4c", 0.4051, 0.25, 0.2419], ["O", "8d", 0.1651, 0.5462, 0.2843]], "relaxed_in": "r²SCAN+U (U = 2.5 eV on Fe)", "starting_structure": "a measured one from the Crystallography Open Database"}, "values": {"paramagnet's_state_by_DMFT_(insulator_semimetal_bad_metal_damped_metal_or_Fermi_liquid)": "insulator", "paramagnet's_gap_by_DMFT_in_eV": 4.5, "magnetic_ions'_share_of_the_states_at_the_poorer_edge_of_the_gap_by_DMFT_taken_as_0_if_there_is_no_gap_or_a_wide_band_sets_it_in_%": 91, "mass_enhancement_by_DMFT": null, "electronic_heat_capacity_coefficient_γ_by_DMFT_per_formula_unit_in_mJ/(mol_K²)": null, "paramagnet's_largest_lasting_local_moment_along_one_axis_by_DMFT_in_μB": 3.9, "largest_instantaneous_local_moment_along_one_axis_by_DMFT_in_μB": 3.9}, "notes_on_the_results": {"notes": ["DFT+DMFT of the paramagnet at 600 K, by w2dynamics and TRIQS on Quantum ESPRESSO's PBEsol bands without spin. A fixed U, from linear response in other compounds, acts on the p shells: 8 eV on O and 2 eV on P. The d shells have U from linear response and J at 70% of the free atom's: 7.4 and 0.82 eV for Fe.", "The paramagnet is an insulator, with a gap of 4.5 eV, where the bands have a gap of 0.2 eV. In their nearest 0.5 eV, the main bodies of states are 95% Fe d on the filled side and 91% Fe d on the empty one. They begin 0.5 eV further apart than the gap's edges, so the few states that set it may be of another kind. Most estimates of the gap, from different parts of the samples, lie between 4.2 and 4.6 eV.", "Fe's d shell holds 6.10 electrons with its share of the bonds (6.43 in the bands), and that number fluctuates by ±0.34. Electrons in each orbital, lowest level first: 1.64; 1.26; 1.11; 1.04; 1.04.", "Fe's moment is 3.90 μB at any instant, as a root mean square along one axis, and 3.88 μB of that lasts rather than being screened. Its d states peak at about −3.9 and +2.9 eV from the middle of the gap. Peaks that lie over 1 eV away are rough, and may merge. A broad band may give none, though it holds many states. The gap is found from a self-energy that is continued from imaginary frequencies, so gaps that differ by under about 0.4 eV may differ only by noise."], "on_the_method": {"caveats": ["In their nearest 0.5 eV, the main bodies of states are 95% Fe d on the filled side and 91% Fe d on the empty one. They begin 0.5 eV further apart than the gap's edges, so the few states that set it may be of another kind."]}}, "run_times": {"this_calculation": ["Quantum ESPRESSO, DFPT@PBEsol linear-response Hubbard U with its ground state (28 atoms, 1 perturbed atom, coarse k- and q-meshes): 15 min on 16 vCPUs (AMD EPYC)."]}}